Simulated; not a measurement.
{"formula": "H5BNCl", "space_group": "Cmc2_1", "property": "electric field gradients and quadrupole couplings", "method": {"name": "r²SCAN+rVV10", "program": "dft", "known_error": "In our tests on 74 crystals, 83 quadrupole couplings of various elements lay typically 10% from the measured ones, and within 25% four times in five, though small ones can be far off."}, "notes": ["The gradients are for atoms at rest. Vzz is the tensor's principal value of largest size. A coupling is the size of eQVzz/h, for the isotope's tabulated quadrupole moment Q (Stone, IAEA, INDC(NDS)-0833, 2021). A site's number counts its element's sites in the structure's order.", "Our tests had no ²H, and no ¹⁴N in a molecule. Where water or a CH₃, NH₃ or NH₄ group turns, a measured coupling is an average, and can be far smaller.", "The remaining notes are on the crystal's structure and ground state.", "In a crystal of molecules, the gap in r²SCAN+rVV10 was typically 35 to 45% narrower than by G₀W₀ in our tests."], "caution": "Some of these results are doubtful; see the notes after them.", "structure": {"cell": {"a": 6.577, "b": 5.841, "c": 8.111}, "sites": [["N", "4a", 0, 0.0982, 0], ["H", "4a", 0, 0.2152, 0.0938], ["H", "8b", 0.1256, 0.131, 0.9295], ["H", "8b", 0.1539, 0.1811, 0.6504], ["B", "4a", 0, 0.1505, 0.5736], ["Cl", "4a", 0, 0.357, 0.3897]], "relaxed_in": "r²SCAN+rVV10", "starting_structure": "a measured one from the Crystallography Open Database"}, "values": {"sites": {"N": {"Vzz_1e21_V_per_m2": -2.66, "asymmetry": 0.06, "isotope": "14N", "quadrupole_coupling_size_MHz": 1.31, "highest_NQR_line_MHz": 1.01}, "H1": {"Vzz_1e21_V_per_m2": 3.26, "asymmetry": 0.03, "isotope": "2H", "quadrupole_coupling_size_MHz": 0.225, "highest_NQR_line_MHz": 0.17}, "H2": {"Vzz_1e21_V_per_m2": 3.22, "asymmetry": 0.03, "isotope": "2H", "quadrupole_coupling_size_MHz": 0.222, "highest_NQR_line_MHz": 0.168}, "H3": {"Vzz_1e21_V_per_m2": 1.88, "asymmetry": 0.04, "isotope": "2H", "quadrupole_coupling_size_MHz": 0.13, "highest_NQR_line_MHz": 0.099}, "B": {"Vzz_1e21_V_per_m2": -2.26, "asymmetry": 0.97, "isotope": "11B", "quadrupole_coupling_size_MHz": 2.22, "highest_NQR_line_MHz": 1.27}, "Cl": {"Vzz_1e21_V_per_m2": 17.0, "asymmetry": 0.01, "Vzz_axis": "towards a neighbouring B", "isotope": "35Cl", "quadrupole_coupling_size_MHz": 33.6, "highest_NQR_line_MHz": 16.8}}}, "ground_state": {"method": "r²SCAN+rVV10", "program": "dft", "energy_above_hull_meV_per_atom": 25, "magnetic_order": "none"}, "notes_on_the_results": {"notes": ["Among the atoms of Cl, Vzz lies along 2 different directions.", "By Löwdin's projections, Cl's p orbital along the axis of Vzz holds 1.55 electrons, and the two across it 1.92 each on average. These counts move charge from anions to cations, so they compare only between sites with like neighbours, and to about 0.03 electron. In our tests such counts followed large changes of a gradient, but not always those of about 10%.", "Where the asymmetry is near 1, Vzz's sign and axis say little.", "The remaining notes are on the crystal's structure and ground state.", "Its volume ends 5% smaller than in the measured structure from which it began. The calculation leaves out thermal and zero-point expansion."]}, "run_times": {"this_property": ["r²SCAN+rVV10 single point with electric field gradients (16 atoms, 288 k-points): 6 s on 16 vCPUs (AMD EPYC).", "r²SCAN+rVV10 single point (16 atoms, 288 k-points): 7 s on 16 vCPUs (AMD EPYC).", "Together these used 3.5 vCPU-minutes."]}}